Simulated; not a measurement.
{"film": "amorphous InGaZnO₄ (cooled at 270 K/ps)", "defect": "one added H", "series": "Added H atoms in amorphous InGaZnO₄ (cooled at 270 K/ps), from site to site", "method": "Plane-wave PAW DFT in our DFT code, at the one k-point (¼, ¼, ¼) and at the film's own fixed lattice. r²SCAN found the structures, with the middle of a smooth cutoff at 330 eV in the searches and then at 540 eV. HSE06, DD-PBE0 and HISS are single points at those structures, at 510 eV. DD-PBE0 has 1/ε∞ = 0.279 of exact exchange, by the film's calculated ε∞, and HISS is a double range-separated hybrid. An even number of electrons was relaxed without spin, and then tested for a lower magnetic state in r²SCAN, but in the hybrids only at saddles with a narrow gap. \"HSE06, relaxed\" is no single point, but has each structure converged again in HSE06. At each charge DFT relaxed starting structures about the site, and for a full shell that stayed there a learned potential proposed more. The lowest form at the site was taken, which needn't be the lowest in the cell. Where hops were searched, it then settled, step by step, into any lower minimum that it reaches with its electrons kept, either over less than 0.2 eV or, if that minimum is no hop away, by a way no higher than its lowest hop. Values are for the settled form unless they say otherwise. H was searched throughout one sphere, of radius 3.5 Å about an O, so its forms lie at different places. At +1 it's a hydroxyl. At −1 it was searched as H⁻ on metal, and separately as a hydroxyl beside two electrons that metals trap within 4.2 Å of the H, and a level takes the lower of those in each method unless it says otherwise. That second search mostly began by drawing two metals together as the O between them made way. It had no learned potential, hops or settling, so how fast its form arises is unknown, and charge 0 wasn't started from it. A formation energy has the Fermi level at the conduction edge, counts O from ½O₂ and H from ½H₂ at rest, and has Kumagai and Oba's correction for a charge's images. A level (q/q′) is the Fermi level at which those charges tie. Levels are counted from the same method's conduction edge in the perfect cell, with its atoms at rest, so a negative one is in the gap and a positive one in the band. That edge is at Γ, from a 2×2×2 mesh. Electrons that spread over more than a quarter of the atoms are the band's, and give no value. Atoms' shares and charges, lengths and harmonic wavenumbers are r²SCAN's. A free energy adds the ideal gas and three modes for each atom that comes or goes, and no other change in the film's vibrations or edges. To see whether the glass itself had relaxed, each full shell's form was undone, with any missing O put back in the best of up to 25 holes. A form one hop away wasn't, and may include such a gain. It's the end of one of the lowest few hops, and others may end lower. In, Ga and Zn count as bonded to O within 2.65, 2.35 and 2.5 Å, and to H within 2.45, 2.2 and 2.25. A bond to O is broken or made if it passes that by 0.15 Å on both sides. Coordinates are in Å from the O, the vacant site, the H or the middle of two H.", "film's_making": "The film is modelled by 8 cubic, periodic and stoichiometric cells of 168 atoms, with no surface and no hydrogen of their own. A learned potential cooled each from a melt, at 270 K/ps from 1,900 to 700 K, at no pressure. r²SCAN relaxed the cells to zero pressure, though a cube keeps a shear stress of about 1 GPa, and aged them: it put a vacancy (neutral, and +2) or a proton at each O, or a hydride beside each metal atom, relaxed, undid that and relaxed again, and kept any form that was over 0.04 eV lower with no O–O or metal–metal bond. A wider search can still find lower ones. A sputtered or ALD film isn't made so, and its structure may differ.", "known_errors": "At 34 sites r²SCAN's search was repeated with twice the effort and another seed. Of their 60 forms, 49 kept their energy within 0.05 eV. Seven came out lower, by up to 0.4 eV (about 30% of r²SCAN's gap), and four higher, by up to 0.75. Forms in five compositions were relaxed again in cells eight times as large, in r²SCAN at the lower cutoff and with no new search. Some bare vacancies then gave their electrons to the band, and fell by 0.4 to 1.5 eV (30% of r²SCAN's gap or more), so the small cell can hold forms that a film wouldn't. They were all three neutral ones whose filled level lay within 0.3 eV of the conduction edge, three of 13 from there to 0.7, and seven of nine at +1 within 0.6, but none of 13 deeper forms. With electrons kept at the defect, 39 levels moved by 0.05 eV (root mean square; 4% of that gap), and 81 formation energies by 0.06, but 20 others, in which more than five atoms move over 0.5 Å, by 0.18 (15%). At the same structures, 16 r²SCAN levels differed in VASP by 0.04 eV, and 40 formation energies by 0.07 (root mean squares; 3 and 5% of the gap). From each method's conduction edge, 29 levels lay on average 0.57 eV higher in r²SCAN than in the RPA with G₀W₀'s edge, and 0.40 higher in HSE06 (19 and 14% of G₀W₀'s gap). DD-PBE0's and HISS's differed from the RPA's by 2 and 5% of it (root mean squares), though their gaps are 17% wider. Those tests were made before the hydroxyl was searched at −1. With about twice the starts its energy stayed within 0.05 eV at 17 of 24 sites, fell at six, by up to 0.3 eV (about 25% of r²SCAN's gap), and rose at one, by 0.4. A site then also starts from the whole cell's other minima, which lowered about one in eight, by a median of 0.3 eV and up to 1.2. Others may be missed by as much. In cells eight times as large, 20 forms with two electrons trapped beside one H were relaxed again too. Five of the nine whose filled level lay over r²SCAN's conduction edge or within 0.3 eV of it gave them to the band, but none of 11 deeper ones. With their electrons kept, their levels moved by 0.05 eV (root mean square; 3% of r²SCAN's gap). With the hydroxyl, 13 r²SCAN levels differed in VASP by 0.02 eV (2% of the gap), and 11 lay on average 0.57 eV over the RPA's, HSE06's 0.36 over, DD-PBE0's 0.04 under and HISS's 0.06 over (19, 12, 1 and 2% of G₀W₀'s gap). The correction for images puts its whole charge at the H, which by a model of two point charges lowers its level by about 0.02 eV.", "lab_check": "We found no measured thermodynamic level or formation energy of this defect in an amorphous film, so those and their trends with composition are unchecked. r²SCAN and HSE06 make H a shallow donor in crystalline ZnO, In₂O₃ and β-Ga₂O₃, as H or muonium is observed to be, while DD-PBE0 and HISS put its (+1/−1) level 0.3 eV under β-Ga₂O₃'s conduction edge. In dense amorphous InGaZnO₄ each method makes the lowest H⁺ stabler than the lowest H⁻ up to the conduction edge, in all eight cells, and in HSE06 no neutral atom was stable at any of 58 sites, as measured carriers and muons imply. A hydroxyl beside two trapped electrons, which was searched after that check, is stabler than the cell's lowest H⁺ at the edge in one of them in DD-PBE0 and HISS, and in none in r²SCAN or HSE06. With no bar set, H⁻'s filled level there (at the 50 or so sites where it stood out from the valence band) was on average 27% shallower in HSE06 than a measured state that grows with H but may be OH's, and 3 to 6% deeper in HISS and DD-PBE0. Five of hydrogen's harmonic wavenumbers in crystalline ZnO and In₂O₃ were 5.3% from measured ones in r²SCAN (root mean square, with the stretches' anharmonicity taken out), which just misses our bar of 5%. HSE06's gap of amorphous InGaZnO₄ is 21% under measured ones, and DD-PBE0's and HISS's are 8 to 9% over.", "cell": {"atoms": "In24 Ga24 Zn24 O96", "side_Å": 13.01, "film's_density_g/cm³": 5.75}, "site": "cell 3, site 101, an O that was chosen at random, apart from its cell's others", "cell's_gap_eV": {"r²SCAN": 1.24, "HSE06": 2.32, "DD-PBE0": 3.29, "HISS": 3.19, "HSE06, relaxed": 2.4}, "calculated_static_permittivity_in_the_correction": 12.3, "charges": [{"charge": "+1", "starting_structures": "47, of which 9 went to another place or bonding", "hydrogen_is": "a hydroxyl", "hydrogen": [{"nearest_O_Å": 0.975, "next_O_Å": 2.21, "between_those_O_Å": 3.11, "nearest_O's_metals": "Zn at 2.08 Å (5 O), Zn at 2.11 Å (4 O), In at 2.19 Å (5 O)", "Bader_charge_e": 0.6}], "from_the_chosen_site_Å": 3.48, "film's_change": {"furthest_move": "O by 0.45 Å"}, "atoms_within_3.5_Å_xyz": "H 0.00 0.00 0.00; O 0.32 0.19 0.90; O 0.35 -0.55 -2.12; Zn 1.41 -1.57 1.31; Zn 1.55 1.85 0.71; In -1.26 1.27 1.98; O 0.89 2.22 -1.20; Ga 1.26 -2.09 -1.71; Ga 1.15 1.04 -2.58; O 2.43 -1.76 -0.31; O -0.16 -2.68 1.55; O -2.06 2.37 0.43; Zn -0.85 3.07 -0.88; O -2.11 -0.51 2.70", "H's_wavenumbers_cm⁻¹": [3581, 958, 789], "formation_energy_eV": {"r²SCAN": -0.94, "HSE06": -0.75, "DD-PBE0": -0.34, "HISS": -0.37, "HSE06, relaxed": -0.71}, "of_which_the_images'_correction_in_r²SCAN_eV": 0.13, "to_add_for_a_free_energy_eV": {"for its H, against 0.05 bar of H₂": {"100 °C": 0.45, "250 °C": 0.57}}}, {"charge": "0", "searched_without": "any start from the hydroxyl beside trapped electrons, which with one electron may be a form too, and the lowest", "starting_structures": "2, of which 1 trapped their charge elsewhere in the film and 1 gave electrons to the conduction band", "no_form": "r²SCAN found none here, and the hybrids weren't tried."}, {"charge": "−1", "searched_as": "H⁻ on metal", "starting_structures": "45, of which 9 went to another place or bonding and 1 gave electrons to the conduction band", "hydrogen_is": "H on metal", "hydrogen": [{"nearest_O_Å": 2.369, "its_metals": "Ga at 1.57 Å (3 O)", "Bader_charge_e": -0.46}], "from_the_chosen_site_Å": 2.22, "film's_change": {"furthest_move": "O by 1.13 Å", "move_over_0.5_Å": "6 O, 2 Ga and 2 Zn", "bonds_broken": "2 In–O, 1 Ga–O and 3 Zn–O", "bonds_made": "1 In–O, 1 Ga–O and 2 Zn–O"}, "atoms_within_3.5_Å_xyz": "H 0.00 0.00 0.00; Ga -1.35 0.81 0.03; Ga 0.10 -1.97 1.14; O 1.65 -1.69 0.18; In 2.49 0.07 -0.51; O -0.79 2.55 -0.20; O 0.05 -0.77 2.57; O -2.35 0.10 -1.40; O -1.39 -2.42 0.22; O 2.29 1.19 1.26; O -2.39 0.64 1.52; Ga 1.10 0.82 2.63; O 1.87 1.34 -2.01; Ga -2.57 -1.72 -0.99", "H's_wavenumbers_cm⁻¹": [1901, 740, 642], "formation_energy_eV": {"r²SCAN": 0.64, "HSE06": 0.53, "DD-PBE0": 0.1, "HISS": 0.14, "HSE06, relaxed": 0.49}, "of_which_the_images'_correction_in_r²SCAN_eV": 0.1}, {"charge": "−1", "searched_as": "a hydroxyl beside two trapped electrons", "starting_structures": "89, of which 14 went to another place or bonding, 5 trapped their charge elsewhere in the film and 18 gave electrons to the conduction band", "hydrogen_is": "a hydroxyl", "hydrogen": [{"nearest_O_Å": 0.963, "next_O_Å": 2.88, "between_those_O_Å": 3.01, "nearest_O's_metals": "In at 2.15 Å (6 O), In at 2.23 Å (5 O)", "Bader_charge_e": 0.57}], "trapped_electrons": {"of_the_highest_filled_level": "Zn with 3 O has 21% (and gains 0.53 e), Zn with 3 O has 14% (and gains 0.33 e), In with 5 O has 10% (and gains 0.25 e)", "closest_of_those_metals": "Zn–Zn at 2.42 Å, against 2.89 in the perfect film"}, "from_the_chosen_site_Å": 3.08, "film's_change": {"furthest_move": "O by 2.52 Å", "move_over_0.5_Å": "1 O and 1 Zn", "bonds_broken": "2 Zn–O", "bonds_made": "1 In–O"}, "atoms_within_3.5_Å_xyz": "H 0.00 0.00 0.00; O -0.89 -0.02 -0.37; In -2.05 -1.81 -0.08; In -1.06 0.15 -2.58; O -0.20 -2.83 0.47; O 0.36 0.46 3.00; Ga 1.64 -2.75 0.49; O 2.32 -2.27 -1.14; O 2.35 -1.73 1.84; In 1.35 2.21 2.29; Zn 0.91 -2.16 -2.57; O 0.34 1.64 -3.06", "H's_wavenumbers_cm⁻¹": [3809, 739, 470], "trapped_electrons'_Kohn–Sham_level_eV": {"r²SCAN": -0.11, "HSE06": -0.62, "DD-PBE0": -1.46, "HISS": -1.06, "HSE06, relaxed": -0.73}, "formation_energy_eV": {"r²SCAN": 0.43, "HSE06": 0.34, "DD-PBE0": -0.01, "HISS": 0.27, "HSE06, relaxed": 0.29}, "of_which_the_images'_correction_in_r²SCAN_eV": 0.09, "to_add_for_a_free_energy_eV": {"for its H, against 0.05 bar of H₂": {"100 °C": 0.42}}, "relaxed_at_+1,_in_r²SCAN_at_the_lower_cutoff": {"over_the_form_given_at_+1_eV": 0.4, "film's_furthest_atom_from_its_first_place_Å": 1.4}}], "level_(+1/−1)_from_the_conduction_edge_eV": {"r²SCAN": 0.69, "HSE06": 0.54, "DD-PBE0": 0.16, "HISS": 0.25, "HSE06, relaxed": 0.5}, "that_level_with_each_form_at_−1_eV": {"searched as H⁻ on metal": {"r²SCAN": 0.79, "HSE06": 0.64, "DD-PBE0": 0.22, "HISS": 0.25, "HSE06, relaxed": 0.6}, "searched as a hydroxyl beside two trapped electrons": {"r²SCAN": 0.69, "HSE06": 0.54, "DD-PBE0": 0.16, "HISS": 0.32, "HSE06, relaxed": 0.5}}, "stable_charge_at_the_conduction_edge,_before_any_hop": {"r²SCAN": "+1", "HSE06": "+1", "DD-PBE0": "+1", "HISS": "+1", "HSE06, relaxed": "+1"}, "those_methods_agree_on_it": true, "repeats": [{"method": "Exact exchange with RPA correlation in our DFT code, on r²SCAN's orbitals, with a screening cutoff of 200 eV and at the same k-point and structures. The program warns of so coarse a mesh, but in one InGaZnO₄ cell a 2×2×2 one moved a level and two barriers by under 0.01 eV (about 1% of a barrier). The gap and the edge are G₀W₀'s, on r²SCAN, with a 2×2×2 mesh and a screening cutoff of 100 eV, and the images' correction is r²SCAN's.", "cell's_gap_eV": 2.78, "level_(+1/−1)_with_the_first_form_at_−1,_from_the_conduction_edge_eV": 0.15}], "notes": ["In the second form at −1, in r²SCAN, the highest filled level lies over the conduction edge or within 0.3 eV of it, so in a larger cell the band may take its electrons."], "note_on_the_runs": "A run of rough relaxations has up to four, with the time of all and the steps of the longest.", "run_times": ["rough r²SCAN relaxations of a search, in our DFT code, 30 runs (168 to 169 atoms): 48 to 493 s each on 8 vCPUs (AMD EPYC).", "relaxations with a learned potential, and not DFT, 2 runs (169 atoms): 3 to 7 s each on one shared H100.", "r²SCAN relaxation and single point, in our DFT code, 5 runs (168 to 169 atoms): 228 to 939 s each on 8 vCPUs (AMD EPYC, Intel Xeon).", "single points in HSE06, DD-PBE0, HISS, with the search for lower states, in our DFT code, 3 runs (168 to 169 atoms): 38 to 52 s each on one H200.", "HSE06 relaxation and single point, in our DFT code, 3 runs (168 to 169 atoms): 22 to 29 s each on one H200.", "r²SCAN force constants by finite differences, in our DFT code, 3 runs (169 atoms): 229 to 1,347 s each on 8 vCPUs (AMD EPYC, Intel Xeon).", "the molecule H₂ in each method, in our DFT code (2 atoms): 52 s on one H200.", "rough r²SCAN relaxations of a search, in our DFT code, 25 runs (168 to 169 atoms): 141 to 3,720 s each on 4 vCPUs (AMD EPYC, Intel Xeon).", "single points in HSE06, DD-PBE0, HISS, with the search for lower states, in our DFT code (169 atoms): 65 s on one H100.", "HSE06 relaxation and single point, in our DFT code (169 atoms): 28 s on one H100.", "single point with r²SCAN, then GW, in our DFT code (168 atoms): 37 s on one H200.", "single point with r²SCAN, then the RPA, in our DFT code, 2 runs (169 atoms): 91 to 92 s each on one H200.", "single points in r²SCAN, HSE06, DD-PBE0, HISS, with the search for lower states, in our DFT code (168 atoms): 120 s on one H200.", "single points in HSE06, with the search for lower states, in our DFT code (168 atoms): 39 s on one H200."]}